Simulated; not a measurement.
{"formula": "Mn2Co3Si", "space_group": "Cmmm", "property": "magnetic moments under pressure", "method": {"name": "r²SCAN, from cells of slightly less and more volume with the shape and atoms relaxed, at 0 K", "program": "dft", "known_error": "In our tests of r²SCAN on three strongly magnetic metals, the net moment's fall with pressure was within 12% of the measured one in two of them, but three times too small in YFe₂, and in 29 crystals whose d ln m/d ln V was 1 or more, another meta-GGA found no magnetic order in half, and typically differed by a factor of two in the rest."}, "notes": ["r²SCAN can give V, Cr or Mn moments that are too large, or that the real metal lacks, and may then make it far too soft. In one test, on ten metals in which a third or more of the atoms were of those elements and had at least 1 μB, three bulk moduli were 24 to 43% below the measured ones, and the rest within 18%.", "The remaining notes are on the crystal's structure and ground state.", "r²SCAN puts the magnetic metals Cr, Fe and Co too low in energy beside many of their compounds, so one that has been made can seem unstable, most of all where that element is among its competing phases.", "r²SCAN can give a metal moments that are too large, or that the real one lacks, and can choose the wrong order.", "r²SCAN's large moments on Mn made several metals' volumes over 5% too large in our tests."], "structure": {"cell": {"a": 3.972, "b": 11.975, "c": 5.627}, "sites": [["Mn", "2a", 0, 0, 0], ["Mn", "2d", 0, 0, 0.5], ["Mn", "4i", 0, 0.3335, 0], ["Co", "4l", 0, 0.5, 0.255], ["Co", "8n", 0, 0.17, 0.2619], ["Si", "4j", 0, 0.3383, 0.5]], "relaxed_in": "r²SCAN", "starting_structure": "a calculated one from the Alexandria database"}, "values": {"log_moment_slope_with_log_volume": 0.41, "hydrostatic_bulk_modulus_GPa": 210}, "ground_state": {"method": "r²SCAN", "program": "dft", "energy_above_hull_meV_per_atom": 58, "magnetic_order": "ferromagnetic"}, "notes_on_the_results": {"notes": ["With 2% less and more volume (steps of 0.02 in ln V), and the shape and atoms relaxed, in the same magnetic order, the pressure changes by +4.42 and −3.96 GPa, which is a bulk modulus of 210 GPa. Each 1% of volume changes a by 0.31%, b by 0.33% and c by 0.36%.", "The integral of the spin density's size, which is 1.74 μB per atom, changes by −0.77% when squeezed and by +0.87% when stretched, so d ln m/d ln V is 0.41. The net moment changes by −0.040 and +0.054 μB per formula unit."]}, "run_times": {"this_property": ["r²SCAN relaxation in a fixed cell, 6 runs (12 atoms, 648 k-points, spin-polarised): from 30 s (3 steps) to 54 s (4 steps) on 16 vCPUs (AMD EPYC), summing to 4.1 min."]}}